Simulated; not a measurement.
{"formula": "Li4CrAsO6", "space_group": "C2", "property": "relaxed structure and formation energy", "method": {"name": "r²SCAN+U (U = 1 eV on Cr)", "program": "dft", "known_error": "On oxides and halides with a U in our tests, it missed measured formation enthalpies by 0.03 eV per atom and volumes by 1% on average. Its competing phases and elements may have used any of our builds. Put on one zero, their energies agreed within 0.13 meV per atom in nine of ten, but about one magnetic run in fifty ended in another state."}, "notes": ["A learned potential took the relaxation's first steps, and DFT finished it. No distortion of lower symmetry was looked for, except any that an order of spins or orbitals brings, so the crystal may be unstable against one.", "The hull is built from a list of measured and predicted phases of these elements, in the same method. Most of those were relaxed by a learned potential and then loosely by DFT, which in a few left the potential's cell as it was.", "The energies of the metals with a U, and of O₂, F₂ and Cl₂, each have a shift that is fitted to measured formation enthalpies.", "A label such as Li1 counts that element's sites, in the structure's order.", "The formation energy is relative to bcc Li, Cr's fitted energy, black As (not its usual form) and O₂'s fitted energy.", "Our list of phases has no other structure of this formula, so none was compared.", "Its gap is called direct or indirect in the zone of the magnetic cell, which is twice as large as the crystal's primitive cell and folds its bands.", "In our tests on oxides, the gap in r²SCAN with a U missed measured ones by 0.5 eV on average, and was about as often too wide as too narrow.", "r²SCAN+U can choose the wrong magnetic order, or give one to a crystal that really has none."], "values": {"formation_energy_eV_per_atom": -2.185, "energy_above_hull_meV_per_atom": 59, "band_gap_eV": 3.52, "gap_is_direct": false, "least_direct_gap_eV": 3.63, "density_g_per_cm3": 4.1, "volume_Å3_per_atom": 8.46, "magnetic_order": "antiferromagnetic", "kind_of_order_is_decided_in_this_method": true, "net_moment_μB_per_formula_unit": 0.0, "dimensions_of_bonding": 3, "is_polar": true, "nearest_neighbours_Å": {"As–O": 1.84, "Cr–O": 1.98, "Li–O": 2.02}, "neighbours": {"Li1, Li2 and Li3": "6 O at 2.02 to 2.26 Å [LiO₆ octahedron, uneven bonds, angles 79 to 102°]", "Li4": "6 O (2 at 2.06, 2 at 2.07 and 2 at 2.09 Å) [LiO₆ octahedron, angles 80 to 97°]", "Cr": "6 O (2 at 1.98 and 4 at 1.99 Å) [CrO₆ octahedron, angles 79 to 95°]", "As": "6 O (2 at 1.84, 2 at 1.85 and 2 at 1.86 Å) [AsO₆ octahedron]", "O1, O2 and O3": "1 As at 1.84 to 1.86 Å, 1 Cr at 1.98 to 1.99 Å and 4 Li at 2.02 to 2.26 Å"}, "shortest_distances_of_other_pairs_Å": {"Li–Li": 2.79, "Li–Cr": 2.87}, "lowest_mixture_of_other_formulas": [{"formula": "Li3AsO4", "space_group": "Pmn2_1", "share_of_atoms": 0.667, "formation_energy_eV_per_atom": -2.161, "structure_is_from": "the Materials Project"}, {"formula": "LiCrO2", "space_group": "R-3m", "share_of_atoms": 0.333, "formation_energy_eV_per_atom": -2.41, "structure_is_from": "the Materials Project"}], "energy_above_that_mixture_meV_per_atom": 59}, "structure": {"cell": {"a": 4.981, "b": 8.62, "c": 5.02, "beta": 109.59}, "sites": [["Li", "2a", 0, 0, 0], ["Li", "2a", 0, 0.3242, 0], ["Li", "2a", 0, 0.6531, 0], ["Li", "2b", 0, 0.1606, 0.5], ["Cr", "2b", 0, 0.8272, 0.5], ["As", "2b", 0, 0.4931, 0.5], ["O", "4c", 0.2168, 0.6502, 0.7254], ["O", "4c", 0.2311, 0.4868, 0.2803], ["O", "4c", 0.2388, 0.3447, 0.7242]], "relaxed_in": "r²SCAN+U (U = 1 eV on Cr)", "before_relaxation": {"source": "a calculated one from the Open Quantum Materials Database", "space_group": "C2", "cell": {"a": 5.003, "b": 8.652, "c": 5.025, "beta": 109.74}, "sites": [["Li", "2a", 0, 0, 0], ["Li", "2a", 0, 0.322, 0], ["Li", "2a", 0, 0.6563, 0], ["Li", "2b", 0, 0.1598, 0.5], ["Cr", "2b", 0, 0.8267, 0.5], ["As", "2b", 0, 0.4926, 0.5], ["O", "4c", 0.2207, 0.6503, 0.7291], ["O", "4c", 0.2314, 0.4873, 0.2772], ["O", "4c", 0.2401, 0.3426, 0.7282]]}}, "notes_on_the_results": {"notes": ["Through their 6 O, Li1 to Li3 each share edges with 8 Li, 2 Cr and 2 As, and corners with 2 Li (Li–O–Li 168 to 170°), 2 Cr and 2 As. Through its 6 O, Li4 shares edges with 6 Li, 3 Cr and 3 As, and corners with 6 Li (Li–O–Li 168 to 170°). Through its 6 O, Cr shares edges with 9 Li and 3 As, and corners with 6 Li. Through its 6 O, As shares edges with 9 Li and 3 Cr, and corners with 6 Li.", "Occupations of the d shells' natural orbitals, out of 1 for each spin, with U = 1 eV on Cr: Cr, majority 0.99 × 2, 0.98, 0.31 × 2 and minority 0.25, 0.24, 0.10 × 2, 0.08."]}, "run_times": {"relaxation_and_ground_state": ["The learned potential PET-OMat, first guess at the structure, which DFT may not use (12 atoms): 9 s on 4 vCPUs (AMD EPYC).", "r²SCAN+U single point, 7 runs: from 12 s (12 atoms, 63 k-points, light settings) to 21 s (24 atoms, 32 k-points, spin-polarised, light settings) on 4 vCPUs (Intel Xeon), summing to 2.0 min.", "r²SCAN+U single point, 5 runs (spin-polarised): from 7 s (24 atoms, 32 k-points, light settings) to 38 s (12 atoms, 8×8×8 k-mesh) on 16 vCPUs (Intel Xeon), summing to 92 s.", "r²SCAN+U relaxation (12 atoms, 100 k-points, spin-polarised, 6 steps): 9 s on 16 vCPUs (Intel Xeon).", "r²SCAN+U single point with band energies, 3 runs (24 atoms, 256 k-points, spin-polarised): from 25 s (bands at 15 k-points) to 59 s (bands at 121 k-points) on 16 vCPUs (Intel Xeon), summing to 2.2 min.", "Together these used 71 vCPU-minutes."]}}